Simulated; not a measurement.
{"series": "Crystals of M(C8H16NO)4 (C8H16NO is CC(C)N=C([O-])C(C)(C)C)", "what_changes": "the metal M, or the crystal's form", "about": "These values are gathered from the members' own records, and the series may have further members that aren't given here. A pair of members is compared in the methods that have both. The methods disagree on it if two put it in opposite orders, each by more than any stated margin, and it's otherwise too close to tell if one is within that margin. Signs are counted likewise. A percentage is null where the mean size is within the margin. Agreement between methods doesn't show that they're right.", "quantities": [{"quantity": "the static energy of sublimation, in kJ/mol", "methods_and_checks": ["Plane-wave PAW DFT in VASP 6.6.1, at 520 eV, without spin–orbit coupling. rev-vdW-DF2 relaxed the crystal, with its cell and in its starting symmetry unless a mode at Γ proved clearly unstable, and the free molecule. r²SCAN-D4, r²SCAN+rVV10 and, in all but the dearest crystals, PBE0-D4 are single points on those structures. The compound is taken to stay this crystal and to evaporate whole: melting, other crystal forms, the loss of a ligand and decomposition weren't calculated, so a value doesn't show that it can be sublimed. In a check against measurements, rev-vdW-DF2 met our marks for enthalpies and temperatures, but missed our mark for changes between like compounds. They're mostly halides, carbonyls, cyclopentadienyls and β-diketonates, with no amide or alkoxide. Some vibrations, single points and gases' shapes were redone after its first scores. On 69 measured crystals the enthalpy's mean error was 13% in rev-vdW-DF2, 13% in r²SCAN-D4, 19% in r²SCAN+rVV10 and 11% in PBE0-D4, with biases of +8%, +3%, +17% and +3%. Part of that is the measurements', as two of one compound differ by 13% on average, in the 39 that have several. In rev-vdW-DF2 the change between 92 like pairs was off by 14 kJ/mol (81% of its mean size), with the right sign in 40 of the 53 changes of 10 kJ/mol or more. On 29, the kelvins at which a measured pressure is reached were off by 8%, 12%, 8% and 12%, in that order of methods, and the pressures by a mean 1.0, 1.6, 1.0 and 1.7 powers of ten. For the 16 metal-organics, hypothetical packings included, log10 of the calculated pressure over the measured one averaged +1.2, +1.9, +0.1 and +2.4, and 9 M(acac)3's entropies of sublimation were 12 to 20% too high, which r²SCAN+rVV10's high enthalpies offset. Hypothetical packings were off by 24% in 25 enthalpies and 15% in 6 temperatures, in rev-vdW-DF2. The worst temperature, ZrBr4's, was off by -44%."], "members": [{"member": "Zr(C8H16NO)4 in Cc, COD 7235121", "rev-vdW-DF2": 162.5, "r²SCAN-D4": 136.3, "r²SCAN+rVV10": 166.6, "PBE0-D4": 127.7}, {"member": "Hf(C8H16NO)4 in Cc, hypothetical, packed as its analogue in COD 7235121", "rev-vdW-DF2": 162.3, "r²SCAN-D4": 135.3, "r²SCAN+rVV10": 165.9, "PBE0-D4": 127.4}], "agreement": {"margin": 2.0, "all methods": {"on_each_member's_sign": {"agree": 2, "disagree": 0}, "on_each_pair's_order": {"agree": 0, "disagree": 0, "too_close_to_tell": 1}}, "r²SCAN-D4 against rev-vdW-DF2": {"on_each_member's_sign": {"agree": 2, "disagree": 0}, "on_each_pair's_order": {"agree": 0, "disagree": 0, "too_close_to_tell": 1}, "mean_difference": -26.6, "mean_absolute_difference_as_percent_of_the_mean_size": 16.4, "mean_absolute_difference_in_changes_between_members_as_percent_of_their_mean_size": null}, "r²SCAN+rVV10 against rev-vdW-DF2": {"on_each_member's_sign": {"agree": 2, "disagree": 0}, "on_each_pair's_order": {"agree": 0, "disagree": 0, "too_close_to_tell": 1}, "mean_difference": 3.85, "mean_absolute_difference_as_percent_of_the_mean_size": 2.4, "mean_absolute_difference_in_changes_between_members_as_percent_of_their_mean_size": null}, "PBE0-D4 against rev-vdW-DF2": {"on_each_member's_sign": {"agree": 2, "disagree": 0}, "on_each_pair's_order": {"agree": 0, "disagree": 0, "too_close_to_tell": 1}, "mean_difference": -34.9, "mean_absolute_difference_as_percent_of_the_mean_size": 21.5, "mean_absolute_difference_in_changes_between_members_as_percent_of_their_mean_size": null}}}, {"quantity": "the temperature at which the crystal's vapour pressure is 133 Pa, in K", "methods_and_checks": ["Plane-wave PAW DFT in VASP 6.6.1, at 520 eV, without spin–orbit coupling. rev-vdW-DF2 relaxed the crystal, with its cell and in its starting symmetry unless a mode at Γ proved clearly unstable, and the free molecule. r²SCAN-D4, r²SCAN+rVV10 and, in all but the dearest crystals, PBE0-D4 are single points on those structures. The compound is taken to stay this crystal and to evaporate whole: melting, other crystal forms, the loss of a ligand and decomposition weren't calculated, so a value doesn't show that it can be sublimed. Every method shares rev-vdW-DF2's harmonic vibrations. The crystal has no thermal expansion or disorder, which overstates the entropy of sublimation and the pressure. The gas is ideal, with one conformer and any mirror image. Above its melting point the real pressure is the liquid's, which is lower. In a check against measurements, rev-vdW-DF2 met our marks for enthalpies and temperatures, but missed our mark for changes between like compounds. They're mostly halides, carbonyls, cyclopentadienyls and β-diketonates, with no amide or alkoxide. Some vibrations, single points and gases' shapes were redone after its first scores. On 69 measured crystals the enthalpy's mean error was 13% in rev-vdW-DF2, 13% in r²SCAN-D4, 19% in r²SCAN+rVV10 and 11% in PBE0-D4, with biases of +8%, +3%, +17% and +3%. Part of that is the measurements', as two of one compound differ by 13% on average, in the 39 that have several. In rev-vdW-DF2 the change between 92 like pairs was off by 14 kJ/mol (81% of its mean size), with the right sign in 40 of the 53 changes of 10 kJ/mol or more. On 29, the kelvins at which a measured pressure is reached were off by 8%, 12%, 8% and 12%, in that order of methods, and the pressures by a mean 1.0, 1.6, 1.0 and 1.7 powers of ten. For the 16 metal-organics, hypothetical packings included, log10 of the calculated pressure over the measured one averaged +1.2, +1.9, +0.1 and +2.4, and 9 M(acac)3's entropies of sublimation were 12 to 20% too high, which r²SCAN+rVV10's high enthalpies offset. Hypothetical packings were off by 24% in 25 enthalpies and 15% in 6 temperatures, in rev-vdW-DF2. The worst temperature, ZrBr4's, was off by -44%."], "members": [{"member": "Zr(C8H16NO)4 in Cc, COD 7235121", "rev-vdW-DF2": 512.0, "r²SCAN-D4": 426.0, "r²SCAN+rVV10": 526.0, "PBE0-D4": 399.0}, {"member": "Hf(C8H16NO)4 in Cc, hypothetical, packed as its analogue in COD 7235121", "rev-vdW-DF2": 522.0, "r²SCAN-D4": 432.0, "r²SCAN+rVV10": 534.0, "PBE0-D4": 406.0}], "agreement": {"margin": 5.0, "all methods": {"on_each_member's_sign": {"agree": 2, "disagree": 0}, "on_each_pair's_order": {"agree": 1, "disagree": 0}}, "r²SCAN-D4 against rev-vdW-DF2": {"on_each_member's_sign": {"agree": 2, "disagree": 0}, "on_each_pair's_order": {"agree": 1, "disagree": 0}, "mean_difference": -88.0, "mean_absolute_difference_as_percent_of_the_mean_size": 17.0, "mean_absolute_difference_in_changes_between_members_as_percent_of_their_mean_size": 40.0}, "r²SCAN+rVV10 against rev-vdW-DF2": {"on_each_member's_sign": {"agree": 2, "disagree": 0}, "on_each_pair's_order": {"agree": 1, "disagree": 0}, "mean_difference": 13.0, "mean_absolute_difference_as_percent_of_the_mean_size": 2.5, "mean_absolute_difference_in_changes_between_members_as_percent_of_their_mean_size": 20.0}, "PBE0-D4 against rev-vdW-DF2": {"on_each_member's_sign": {"agree": 2, "disagree": 0}, "on_each_pair's_order": {"agree": 1, "disagree": 0}, "mean_difference": -114.0, "mean_absolute_difference_as_percent_of_the_mean_size": 22.1, "mean_absolute_difference_in_changes_between_members_as_percent_of_their_mean_size": 30.0}}}]}